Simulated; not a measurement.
{"formula": "SrPdO2", "space_group": "Cmcm", "property": "elastic stiffness", "method": {"name": "r²SCAN, from the stresses under strains of about 1% with the atoms relaxed, at 0 K", "program": "dft", "known_error": "In our tests of r²SCAN on semiconductors and insulators without moments, the bulk modulus was typically 6% from the measured one (167 crystals), and the shear modulus 4%, mostly too high (57)."}, "notes": ["The constants are the independent ones, in Voigt's notation, with x along a and y in the plane of a and b."], "caution": "Some of these results are doubtful; see the notes after them.", "values": {"bulk_modulus_GPa": null, "shear_modulus_GPa": null, "young_modulus_GPa": null, "poisson_ratio": null, "elastically_stable": false, "elastic_constants_GPa": {"C11": 151, "C12": 59.6, "C13": 12.0, "C22": 164, "C23": 48.1, "C33": 128, "C44": 22.5, "C55": -45.0, "C66": 46.5}, "density_g_per_cm3": 5.93}, "structure": {"cell": {"a": 5.69, "b": 8.402, "c": 5.293}, "sites": [["Sr", "4c", 0, 0.3491, 0.25], ["Pd", "4a", 0, 0, 0], ["O", "8g", 0.2378, 0.0911, 0.25]], "relaxed_in": "r²SCAN", "starting_structure": "a calculated one from the Alexandria database"}, "ground_state": {"method": "r²SCAN", "program": "dft", "energy_above_hull_meV_per_atom": 119, "magnetic_order": "none"}, "notes_on_the_results": {"notes": ["The crystal is mechanically unstable, and has no moduli: the strain ε₅ lowers its energy.", "The remaining notes are on the crystal's structure and ground state.", "In our tests on compounds of Rh, Ir, Pd, Pt or Au with oxygen or a halogen, so narrow a gap in r²SCAN was typically 45 to 65% narrower than HSE06's, which may itself be too wide."]}, "run_times": {"this_property": ["r²SCAN relaxation in a fixed cell for the elastic constants, 6 runs (8 atoms, 150 k-points, 4 steps): 8 to 9 s each on 16 vCPUs (Intel Xeon), summing to 51 s.", "r²SCAN relaxation in a fixed cell for the elastic constants (8 atoms, 150 k-points, 1 step): 13 s on 4 vCPUs (Intel Xeon).", "Together these used 14 vCPU-minutes."]}}